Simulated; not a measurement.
{"formula": "CaV(BO3)2", "space_group": "P-1", "property": "effective masses", "method": {"name": "r²SCAN+U without spin–orbit coupling or phonons, as the bare bands' conductivity masses, averaged over each edge's carriers at 300 K", "program": "The DFT code and BoltzTraP2 26.3.1"}, "notes": ["A carrier's mass is the harmonic mean over directions.", "The distance to the next band is the least at one k-point, among the states within 0.1 eV of the edge.", "A density-of-states mass is that of one band with both spins which would hold as many carriers.", "The moments are held in their order, which a real crystal may have lost at 300 K. Another order, even of nearly the same energy, can halve or double a heavy mass.", "These masses can depend strongly on the U, and with the same U two codes differed by a quarter in one of our tests. Real carriers in such a crystal may hop as small polarons, which are left out.", "Coordinates of k are in the reciprocal axes of the conventional cell.", "The remaining notes are on the crystal's structure and ground state.", "r²SCAN+U can choose the wrong magnetic order, or give one to a crystal that really has none.", "A U can give moments to a compound with one d electron that really has none, as it does the metal SrVO₃, and VO₂, whose ions really pair."], "caution": "Some of these results are doubtful; see the notes after them.", "values": {"electron_mass_mₑ": 4.3, "electron_masses_by_direction_mₑ": {"at 2° from b": 2.3, "at 26° from [10−1]": 5.3, "at 17° from the normal to the ab plane": 13}, "electron_density_of_states_mass_mₑ": 3.6, "effective_density_of_conduction_states_at_300_K_per_cm3": 1.7e+20, "conduction_bottom_at": "Γ", "distance_to_the_next_conduction_band_of_its_spin_eV": 0.0, "distance_to_the_conduction_bottom_of_the_other_spin_eV": 0.81, "hole_mass_mₑ": 3.6, "hole_masses_by_direction_mₑ": {"at 10° from [111]": 2.0, "at 9° from [11−1]": 3.7, "at 20° from [1−1−1]": 12}, "hole_density_of_states_mass_mₑ": 3.4, "effective_density_of_valence_states_at_300_K_per_cm3": 1.6e+20, "valence_top_at": "zone-boundary point k = (0.5, 0, 0)", "distance_to_the_next_valence_band_of_its_spin_eV": 1.29, "distance_to_the_valence_top_of_the_other_spin_eV": 1.29}, "structure": {"cell": {"a": 4.742, "b": 4.759, "c": 5.856, "alpha": 113.66, "beta": 89.93, "gamma": 119.01}, "sites": [["Ca", "1a", 0, 0, 0], ["V", "1f", 0.5, 0, 0.5], ["B", "2i", 0.2359, 0.4769, 0.7106], ["O", "2i", 0.0677, 0.5632, 0.2795], ["O", "2i", 0.2894, 0.2158, 0.7132], ["O", "2i", 0.4985, 0.2132, 0.2781]], "relaxed_in": "r²SCAN+U (U = 1 eV on V)", "starting_structure": "a calculated one from the Alexandria database"}, "ground_state": {"method": "r²SCAN+U", "program": "dft", "energy_above_hull_meV_per_atom": 38, "magnetic_order": "ferromagnetic", "kind_of_order_is_decided_in_this_method": false}, "notes_on_the_results": {"notes": ["The gap of these bands, 1.02 eV, is well under HSE06's, 2.62, but HSE06 can overstate the gaps of such compounds, so either may be the nearer.", "The remaining notes are on the crystal's structure and ground state.", "The magnetic order is undecided, since the lowest states are too close to rank with confidence.", "The gap depends on the order: in r²SCAN+U and on the same k-points, another state, with opposed spins and no net moment, has a gap that is 0.18 eV wider."], "on_the_method": {"known_error": "We have no test on magnets or on bands as narrow as its electrons' and holes', whose masses depend strongly on the functional and the U, and whose real carriers often hop as small polarons."}}, "run_times": {"this_property": ["r²SCAN+U single point with band energies, 6 runs (10 atoms, 480 k-points, spin-polarised): from 16 s (bands at 1 k-point) to 42 s (bands at 320 k-points) on 16 vCPUs (AMD EPYC), summing to 2.6 min.", "BoltzTraP2, band interpolation and Boltzmann transport (10 atoms, 3 bands, 593 irreducible k-points): 20 s on 4 vCPUs (AMD EPYC).", "Together these used 43 vCPU-minutes."]}}